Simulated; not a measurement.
{"formula": "Na2Cu2B12O21", "space_group": "C2/c", "property": "magnetic ground state among collinear orders", "method": {"name": "r²SCAN+U (U = 3 eV on Cu)", "program": "dft", "known_error": "It can choose the wrong order, or give one to a crystal that really has none, and on three antiferromagnets of divalent Cu in our tests, r²SCAN with a U made the strongest coupling 1.3 to 1.9 times the measured one. Its competing phases and elements may have used any of our builds. Put on one zero, their energies agreed within 0.13 meV per atom in nine of ten, but about one magnetic run in fifty ended in another state."}, "notes": ["The moments are spins alone, and a site's is that within a sphere whose radius is about 0.4 of its atom's shortest bond.", "A label such as O4 counts that element's sites, in the structure's order.", "In our tests on ten oxides and oxychlorides of divalent Cu, the gap in r²SCAN with a U missed measured ones by 0.4 eV on average, and was from 1.0 too narrow to 0.4 too wide."], "caution": "Some of these results are doubtful; see the notes after them.", "structure": {"cell": {"a": 23.452, "b": 4.672, "c": 17.292, "beta": 125.09}, "sites": [["Na", "8f", 0.1361, 0.0878, 0.4902], ["Cu", "8f", 0.0482, 0.0097, 0.1069], ["B", "8f", 0.0151, 0.4115, 0.8275], ["B", "8f", 0.0572, 0.4463, 0.9915], ["B", "8f", 0.087, 0.1171, 0.7973], ["B", "8f", 0.1615, 0.4311, 0.1535], ["B", "8f", 0.165, 0.2399, 0.2933], ["B", "8f", 0.2472, 0.4095, 0.8162], ["O", "4e", 0, 0.4206, 0.25], ["O", "8f", 0.0303, 0.4174, 0.4068], ["O", "8f", 0.0372, 0.1774, 0.9957], ["O", "8f", 0.0489, 0.2072, 0.7046], ["O", "8f", 0.0741, 0.2148, 0.8594], ["O", "8f", 0.1066, 0.4108, 0.5721], ["O", "8f", 0.1317, 0.2478, 0.1969], ["O", "8f", 0.1425, 0.0683, 0.3345], ["O", "8f", 0.1929, 0.2339, 0.1216], ["O", "8f", 0.21, 0.3657, 0.7219], ["O", "8f", 0.222, 0.4068, 0.3535]], "relaxed_in": "r²SCAN+U (U = 3 eV on Cu)", "starting_structure": "a calculated one from the Materials Project"}, "values": {"magnetic_order": "antiferromagnetic", "kind_of_order_is_decided_in_this_method": true, "net_moment_μB_per_formula_unit": 0.0, "site_moments_μB": {"Cu": [0.74, -0.74], "O4": [0.04, -0.04], "O7": [0.04, -0.04]}, "list_of_orders": [{"order": "spins opposed in all of the Cu–Cu pairs at 3.01 Å, all at 4.68 Å, none at 6.52 Å and half at 8.10 Å", "energy_meV_per_magnetic_atom": -11.3}, {"order": "spins opposed in all of the Cu–Cu pairs at 3.01 Å, all at 4.68 Å, all at 6.52 Å and half at 8.10 Å", "energy_meV_per_magnetic_atom": -11.2}, {"order": "spins opposed in all of the Cu–Cu pairs at 3.01 Å, none at 4.68 Å, none at 6.52 Å and all at 8.10 Å", "energy_meV_per_magnetic_atom": -11.1}, {"order": "the ground state's order (spins opposed in all of the Cu–Cu pairs at 3.01 Å, none at 4.68 Å, none at 6.52 Å and none at 8.10 Å)", "energy_meV_per_magnetic_atom": -11.1}, {"order": "parallel spins", "energy_meV_per_magnetic_atom": 0}]}, "ground_state": {"method": "r²SCAN+U", "program": "dft", "energy_above_hull_meV_per_atom": 3}, "notes_on_the_results": {"notes": ["By their coarse meshes of k-points, the list's energies can be several meV off.", "Spins are opposed in all of the Cu–Cu pairs at 3.03 Å. The spins form (001) layers 3.0 to 4.0 Å apart, two up and two down.", "This is the lowest state found from 14 collinear starts. The list's distances and energies, per Cu, are from rougher runs with fewer k-points, on the structure relaxed from parallel spins. With the two compared states relaxed and with the full k-points, this state lies 12.3 meV per Cu below parallel spins. The order that is lowest in the list has no final run to set against this one, so the pattern of the opposed spins is in doubt. The list leaves out further states, from −11.1 up.", "The electrons with a U may settle in several states, and this is the lowest that a search found in this cell."]}}